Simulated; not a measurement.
{"formula": "C18H20CuN6O10", "space_group": "P-1", "property": "effective masses", "method": {"name": "r²SCAN+rVV10 without spin–orbit coupling or phonons, as the bare bands' conductivity masses, averaged over each edge's carriers at 300 K", "program": "The DFT code and BoltzTraP2 26.3.1"}, "notes": ["A carrier's mass is the harmonic mean over directions.", "The distance to the next band is the least at one k-point, among the states within 0.1 eV of the edge.", "A density-of-states mass is that of one band with both spins which would hold as many carriers.", "The moments are held in their order, which a real crystal may have lost at 300 K. Another order, even of nearly the same energy, can halve or double a heavy mass.", "Values are capped at 50 mₑ. A heavier mass is only rough, and the interpolation's noise can make it far too light.", "Coordinates of k are in the reciprocal axes of the conventional cell.", "The remaining notes are on the crystal's structure and ground state.", "r²SCAN binds monovalent Cu in oxides too weakly against divalent Cu and the metal, by about 0.1 eV for each Cu atom in our test against measurement. So it makes Cu₂O unstable against CuO and Cu, though the real one is stable.", "Without a U, the gap in r²SCAN+rVV10 of a compound with moments on an open d shell can be several times too narrow.", "r²SCAN+rVV10 can choose the wrong magnetic order, or give one to a crystal that really has none."], "caution": "Some of these results are doubtful; see the notes after them.", "structure": {"cell": {"a": 6.081, "b": 7.591, "c": 12.299, "alpha": 76.86, "beta": 88.1, "gamma": 70.33}, "sites": [["Cu", "1a", 0, 0, 0], ["C", "2i", 0.1168, 0.4762, 0.3758], ["C", "2i", 0.1523, 0.6884, 0.6436], ["C", "2i", 0.17, 0.1679, 0.5008], ["C", "2i", 0.2653, 0.2153, 0.9055], ["C", "2i", 0.3263, 0.8736, 0.2456], ["C", "2i", 0.37, 0.7146, 0.9033], ["C", "2i", 0.3749, 0.0235, 0.8763], ["C", "2i", 0.4367, 0.0206, 0.1918], ["C", "2i", 0.4361, 0.3277, 0.1625], ["O", "2i", 0.0926, 0.2271, 0.969], ["O", "2i", 0.1514, 0.8664, 0.2033], ["O", "2i", 0.2921, 0.4925, 0.4171], ["O", "2i", 0.3498, 0.3425, 0.8691], ["O", "2i", 0.4279, 0.7683, 0.3414], ["N", "2i", 0.044, 0.3285, 0.4115], ["N", "2i", 0.2805, 0.8897, 0.922], ["N", "2i", 0.3411, 0.1965, 0.2107], ["H", "2i", 0.0105, 0.5869, 0.3059], ["H", "2i", 0.091, 0.8134, 0.6809], ["H", "2i", 0.0468, 0.1366, 0.5625], ["H", "2i", 0.2296, 0.5603, 0.7096], ["H", "2i", 0.2839, 0.7045, 0.5832], ["H", "2i", 0.2531, 0.041, 0.4668], ["H", "2i", 0.2866, 0.6102, 0.9383], ["H", "2i", 0.3021, 0.2033, 0.54], ["H", "2i", 0.3592, 0.6564, 0.3718], ["H", "2i", 0.359, 0.4718, 0.1761]], "relaxed_in": "r²SCAN+rVV10", "starting_structure": "a measured one from the Crystallography Open Database"}, "values": {"electron_mass_mₑ": "over 50", "electron_masses_by_direction_mₑ": {"at 19° from b": "over 50", "at 19° from the normal to the bc plane": "over 50", "normal to the ab plane": "over 50"}, "electron_density_of_states_mass_mₑ": 12, "effective_density_of_conduction_states_at_300_K_per_cm3": 1.1e+21, "conduction_bottom_at": "Γ", "distance_to_the_next_conduction_band_of_its_spin_eV": 0.17, "distance_to_the_conduction_bottom_of_the_other_spin_eV": 0.16, "hole_mass_mₑ": 22, "hole_masses_by_direction_mₑ": {"at 5° from [110]": 12, "at 18° from [1−10]": 20, "normal to the ab plane": "over 50"}, "hole_density_of_states_mass_mₑ": 6.2, "effective_density_of_valence_states_at_300_K_per_cm3": 3.9e+20, "valence_top_at": "zone-boundary point k = (0.5, 0.5, 0.5)", "distance_to_the_next_valence_band_of_its_spin_eV": 0.68, "distance_to_the_valence_top_of_the_other_spin_eV": 0.39}, "ground_state": {"method": "r²SCAN+rVV10", "program": "dft", "energy_above_hull_meV_per_atom": 226, "magnetic_order": "ferromagnetic", "kind_of_order_is_decided_in_this_method": false}, "notes_on_the_results": {"notes": ["Electrons, whose edge lies at Γ: 90 mₑ at 19° from b, 190 at 19° from the normal to the bc plane and 50000 normal to the ab plane, with a harmonic mean of 180. Their density-of-states mass, that of one band with both spins which would hold as many carriers as all their valleys do, is 12.4 mₑ. At the edge's own wavevector, the next band of its spin lies 0.39 eV higher. Among the states within 0.1 eV of the edge, that vertical distance falls to about 0.17 eV. The other spin's edge lies about 0.16 eV higher.", "Holes, whose edge lies at the zone-boundary point k = (0.5, 0.5, 0.5): 11.6 mₑ at 5° from [110], 20.1 at 18° from [1−10] and 69000 normal to the ab plane, with a harmonic mean of 22.1. Their density-of-states mass, that of one band with both spins which would hold as many carriers as all their valleys do, is 6.23 mₑ. At the edge's own wavevector, the next band of its spin lies 0.81 eV lower. Among the states within 0.1 eV of the edge, that vertical distance falls to about 0.68 eV. The other spin's edge lies about 0.39 eV lower.", "HSE06 puts the conduction bottom at zone-boundary point k = (0, 0.5, 0), so the electrons' masses may differ from these.", "The gap of these bands, 1.83 eV, is well under HSE06's, 3.59, but HSE06 can overstate the gaps of such compounds, so either may be the nearer.", "The remaining notes are on the crystal's structure and ground state.", "Its volume ends 7% smaller than in the measured structure from which it began. The calculation leaves out thermal and zero-point expansion.", "The magnetic order is undecided, since the lowest states are too close to rank with confidence.", "The gap depends on the order: in r²SCAN+rVV10 and on the same k-points, another state, with opposed spins and no net moment, has a gap that is 0.05 eV wider."], "on_the_method": {"known_error": "We have no test on magnets or on crystals of molecules or on bands as narrow as its electrons' and holes', whose masses depend strongly on the functional, and whose real carriers often hop as small polarons."}}, "run_times": {"this_property": ["r²SCAN+rVV10 single point with band energies, 4 runs (55 atoms, 90 k-points, spin-polarised): from 98 s (bands at 87 k-points) to 4.0 min (bands at 320 k-points) on 16 vCPUs (Intel Xeon), summing to 11 min.", "BoltzTraP2, band interpolation and Boltzmann transport (55 atoms, 7 bands, 109 irreducible k-points): 3 s on 4 vCPUs (Intel Xeon).", "Together these used 2.9 vCPU-hours."]}}